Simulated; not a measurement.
{"formula": "Tl2OsBr4Cl2", "space_group": "C2/m", "property": "orbital make-up of the electronic states", "method": {"name": "r²SCAN+rVV10, with Löwdin's projections of the states", "program": "our DFT code", "known_error": "In our tests on 61 crystals, our DFT code and VASP agreed within 0.05 eV on a centre and 1 point on a share nine times in ten, but another choice of orbitals often changes a share by 10 to 60% of itself, and typically moves a centre by 0.1 eV, or by 0.3 for an early metal's d and 0.7 for a metal's p."}, "notes": ["Our DFT code projects the states on free atoms' orbitals, made orthogonal by Löwdin's method, and our own script averages over energy, so counts and shares are approximate.", "A shell's centre is the mean energy of the middle 80% of its filled states, over all its element's atoms, and its marks are the means around their 10% and 90% points. Its count includes its share of the bonds, so a formally empty shell has one too.", "The shares of the highest filled and the lowest empty state are means over any states that are degenerate with them. Those within 0.3 eV can differ, since a flatter band nearby can outweigh that state.", "The rest of the states lies in shells that aren't named, such as most elements' outer s, or in no orbital, as between the atoms. Most metals' empty p shells aren't projected on, so their neighbours' counts and shares take in part of that weight.", "These states are calculated without spin–orbit coupling, which would split Br 4p, Os 5d and Tl 6p.", "The remaining notes are on the crystal's structure and ground state.", "Without a U, the gap in r²SCAN+rVV10 of a compound with moments on an open d shell can be several times too narrow.", "The magnetic orders were compared without spin–orbit coupling, which is strong on Os, and can change which is lowest.", "r²SCAN+rVV10 can choose the wrong magnetic order, or give one to a crystal that really has none."], "structure": {"cell": {"a": 11.744, "b": 7.341, "c": 7.486, "beta": 128.86}, "sites": [["Tl", "4i", 0.249, 0, 0.7264], ["Os", "2a", 0, 0, 0], ["Br", "8j", 0.0225, 0.2401, 0.7864], ["Cl", "4i", 0.2495, 0, 0.2821]], "relaxed_in": "r²SCAN+rVV10", "starting_structure": "a calculated one from the Alexandria database"}, "values": {"filled_shells": {"Tl 6s": {"electrons_per_atom": 2.0, "centre_eV": -4.2, "lower_mark_eV": -5.8, "upper_mark_eV": -1.5}, "Tl 6p": {"electrons_per_atom": 0.8, "centre_eV": null, "lower_mark_eV": null, "upper_mark_eV": -1.4}, "Os 5d": {"electrons_per_atom": 6.2, "centre_eV": -3.33, "lower_mark_eV": -5.6, "upper_mark_eV": -0.4}, "Br 4p": {"electrons_per_atom": 5.3, "centre_eV": -2.79, "lower_mark_eV": -5.1, "upper_mark_eV": -1.3}, "Cl 3p": {"electrons_per_atom": 5.3, "centre_eV": -3.57, "lower_mark_eV": -5.8, "upper_mark_eV": -1.6}}, "shares_within_0.3_eV_of_the_valence_band_top_percent": {"Os 5d": 57, "Br 4p": 34, "Tl 6s": 5, "Tl 6p": 4, "the rest": 1}, "shares_within_0.3_eV_of_the_conduction_band_bottom_percent": {"Os 5d": 68, "Cl 3p": 15, "Br 4p": 12, "Tl 6p": 3, "Tl 6s": 1, "the rest": 2}, "shares_of_the_highest_filled_state_percent": {"Os 5d": 63, "Br 4p": 34, "Tl 6p": 2, "the rest": 1}, "shares_of_the_lowest_empty_state_percent": {"Os 5d": 72, "Cl 3p": 12, "Br 4p": 10, "Tl 6p": 4, "the rest": 2}}, "ground_state": {"method": "r²SCAN+rVV10", "program": "our DFT code", "energy_above_hull_meV_per_atom": 0, "magnetic_order": "antiferromagnetic"}, "notes_on_the_results": {"notes": ["Part of Tl 6p lies far down, among the s bands, which pull its lower mark down to −15.5 eV, and can pull its centre too, which comes out at −5.60 eV, so neither is given as a value.", "Energies are from the valence-band top, and states are counted down to −12 eV, or −17 for Tl 6s, Tl 6p, Br 4p and Cl 3p. A shell may have gaps between its marks, so its centre is a mean and needn't be a level. Weight in a distant band can pull a mark far out, and the centre too."]}, "run_times": {"this_property": ["Our DFT code, r²SCAN+rVV10 single point with density of states (18 atoms, 4×4×4 k-mesh, 384-point k-mesh for the density of states, spin-polarised): 2.6 min on 16 vCPUs (Intel Xeon)."]}}